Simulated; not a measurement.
{"formula": "IrSbS", "space_group": "P2_13", "property": "piezoelectric response", "method": {"name": "r²SCAN, from the Berry phases and stresses of strained cells, the Born charges and the vibrations at Γ, at 0 K", "program": "dft", "known_error": "In our tests of r²SCAN on three crystals like wurtzite, d₃₃ was 2 to 20% from the measured one, and a soft crystal's coefficients, or those whose electrons' and atoms' parts largely cancel, can be much further off."}, "notes": ["The coefficients are the independent ones of one domain, in Voigt's notation, with x along a and y in the plane of a and b. e is for a held strain, and d for a free crystal.", "The values leave out spin–orbit coupling.", "The remaining notes are on the crystal's structure and ground state.", "The gap in r²SCAN is typically 20 to 30% too narrow, by our tests.", "With spin–orbit coupling a gap in r²SCAN is usually too narrow, so it needn't be nearer the real one than the gap without."], "caution": "Some of these results are doubtful; see the notes after them.", "structure": {"cell": {"a": 6.073}, "sites": [["Ir", "4a", 0.0119, 0.0119, 0.0119], ["Sb", "4a", 0.3779, 0.3779, 0.3779], ["S", "4a", 0.6164, 0.6164, 0.6164]], "relaxed_in": "r²SCAN", "starting_structure": "a calculated one from the Materials Project"}, "values": {"largest_longitudinal_e_C_per_m2": 0.05, "largest_longitudinal_d_pC_per_N": 0.3, "largest_shear_d_pC_per_N": 0.5, "size_of_hydrostatic_d_pC_per_N": 0.0, "largest_longitudinal_g_mV_m_per_N": 1.8, "largest_thickness_coupling_k2_percent": 0.0, "largest_shear_thickness_coupling_k2_percent": 0.0, "largest_clamped_film_e31f_C_per_m2": 0.05, "largest_harvesting_figure_GPa": 0.0, "e_C_per_m2": {"e14": -0.04}, "d_pC_per_N": {"d14": -0.5}, "elastic_constants_GPa": {"C11": 316, "C12": 69.4, "C44": 82.4}}, "ground_state": {"method": "r²SCAN", "program": "dft", "energy_above_hull_meV_per_atom": 0, "magnetic_order": "none"}, "notes_on_the_results": {"notes": ["The longitudinal e is largest in size along [111], at −0.05 C/m². Of that, +0.12 comes from the electrons with the atoms held, and −0.17 from the atoms' shifts, to which the vibration at 213 cm⁻¹ (71% Sb and 27% Ir, by kinetic energy) gives −0.30.", "A plate's most nearly longitudinal thickness vibration has a coupling k² of under 0.1%, however the plate is cut. A shear thickness vibration's k² is under 0.1% in any cut.", "In a film that its substrate holds in the plane, the transverse coefficient e₃₁,f, which is the charge on its faces for a stretch in the plane, is up to 0.05 C/m² in size, with the film's normal along (x, y, z) = (0.39, 0.39, 0.83). With that normal, e₃₁,f is +0.05 C/m² for a stretch along (x, y, z) = (0.71, −0.71, 0.00), against +0.01 for one across that. Of the +0.05, −0.12 comes from the electrons with the atoms held, and +0.17 from the atoms' shifts, to which the vibration at 213 cm⁻¹ (71% Sb and 27% Ir, by kinetic energy) gives +0.31. The harvesting figure e₃₁,f²/ε is under 0.1 GPa.", "In size, the largest longitudinal d is 0.3 pC/N, along [111]. The largest voltage coefficient g of a plate with electrodes on its faces, which is d over the free crystal's permittivity, both along its normal, is 1.8 mV m/N, along [111]. The largest shear coefficient of any cut is 0.5 pC/N in size, with the field along [001], and the shear in the plane normal to the field. The crystal isn't polar, so an equal pressure on all sides gives no polarisation.", "No total e here reaches 0.1 C/m², and two programs' values can differ by 0.02 C/m², so e and the figures that follow from it are rough."]}, "run_times": {"this_property": ["r²SCAN DFPT Γ-point phonons, permittivity and Born charges with their ground state (12 atoms, 5×5×5 k-mesh, 5×5×5 k-mesh for the density and further k-points of its own for the field's response): 39 s on 16 vCPUs (AMD EPYC).", "r²SCAN single point with Berry-phase polarisation, 2 runs (12 atoms, 6×6×6 k-mesh): 47 s to 1.7 min each on 4 vCPUs (AMD EPYC).", "r²SCAN single point with Berry-phase polarisation (12 atoms, 6×6×6 k-mesh): 37 s on 16 vCPUs (AMD EPYC).", "Together these used 30 vCPU-minutes."]}}